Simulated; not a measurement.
{"series": "Loss of thf from MBr3(thf) as a neutral molecule, in the gas", "what_changes": "the central atom, M", "about": "These values are gathered from the members' own records, and the series may have further members that aren't given here. A pair of members is compared in the methods that have both. The methods disagree on it if two put it in opposite orders, each by more than any stated margin, and it's otherwise too close to tell if one is within that margin. Signs are counted likewise. A percentage is null where the mean size is within the margin. Agreement between methods doesn't show that they're right.", "quantities": [{"quantity": "the reaction's enthalpy at 298 K, in kJ/mol", "methods_and_checks": ["Single points, in Gaussian bases, on PBE0-D3(BJ) structures, with shared vibrational and spin–orbit terms. CCSD(T) is in a triple-zeta basis, with MP2's correction to quadruple zeta. A member may never have been made. The check that follows covers only the members that are marked as within it. On 25 measured binding enthalpies of neutral ligands (mostly CO on transition metals, and amines and ethers on group 13), ωB97M-V is off by a mean of 13 kJ/mol (12%), and misses the marks that were set beforehand."], "members": [{"member": "BBr3(thf)", "note": "It's within the check.", "ωB97M-V": 84.9, "PBE0-D3(BJ)": 76.4, "r²SCAN-D4": 72.8, "ωB97M(2)": 85.8, "CCSD(T)": 86.6}, {"member": "AlBr3(thf)", "note": "It's within the check.", "ωB97M-V": 151.0, "PBE0-D3(BJ)": 144.5, "r²SCAN-D4": 146.1, "ωB97M(2)": 150.6, "CCSD(T)": 153.2}, {"member": "GaBr3(thf)", "note": "It's within the check.", "ωB97M-V": 110.0, "PBE0-D3(BJ)": 102.3, "r²SCAN-D4": 105.9, "ωB97M(2)": 112.6, "CCSD(T)": 114.7}, {"member": "InBr3(thf)", "note": "It's within the check.", "ωB97M-V": 105.3, "PBE0-D3(BJ)": 96.5, "r²SCAN-D4": 100.9, "ωB97M(2)": 107.5, "CCSD(T)": 108.5}], "agreement": {"margin": 4.0, "all methods": {"on_each_member's_sign": {"agree": 4, "disagree": 0}, "on_each_pair's_order": {"agree": 6, "disagree": 0}}, "PBE0-D3(BJ) against ωB97M-V": {"on_each_member's_sign": {"agree": 4, "disagree": 0}, "on_each_pair's_order": {"agree": 6, "disagree": 0}, "mean_difference": -7.88, "mean_absolute_difference_as_percent_of_the_mean_size": 7.0, "mean_absolute_difference_in_changes_between_members_as_percent_of_their_mean_size": 3.8}, "r²SCAN-D4 against ωB97M-V": {"on_each_member's_sign": {"agree": 4, "disagree": 0}, "on_each_pair's_order": {"agree": 6, "disagree": 0}, "mean_difference": -6.38, "mean_absolute_difference_as_percent_of_the_mean_size": 5.7, "mean_absolute_difference_in_changes_between_members_as_percent_of_their_mean_size": 12.1}, "ωB97M(2) against ωB97M-V": {"on_each_member's_sign": {"agree": 4, "disagree": 0}, "on_each_pair's_order": {"agree": 6, "disagree": 0}, "mean_difference": 1.32, "mean_absolute_difference_as_percent_of_the_mean_size": 1.4, "mean_absolute_difference_in_changes_between_members_as_percent_of_their_mean_size": 5.1}, "CCSD(T) against ωB97M-V": {"on_each_member's_sign": {"agree": 4, "disagree": 0}, "on_each_pair's_order": {"agree": 6, "disagree": 0}, "mean_difference": 2.95, "mean_absolute_difference_as_percent_of_the_mean_size": 2.6, "mean_absolute_difference_in_changes_between_members_as_percent_of_their_mean_size": 4.9}}}, {"quantity": "the length of the bond that breaks, in Å", "methods_and_checks": ["Relaxed in PBE0-D3(BJ), in the DFT code. On 33 measured gas-phase bond lengths, PBE0-D3(BJ) is off by a mean of 0.009 Å (0.5%), and passes the marks that were set beforehand."], "members": [{"member": "BBr3(thf)", "PBE0-D3(BJ)": 1.554}, {"member": "AlBr3(thf)", "PBE0-D3(BJ)": 1.889}, {"member": "GaBr3(thf)", "PBE0-D3(BJ)": 2.016}, {"member": "InBr3(thf)", "PBE0-D3(BJ)": 2.241}]}]}